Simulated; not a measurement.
{"formula": "Y2Mn3Ge4", "space_group": "Cmce", "property": "electric field gradients and quadrupole couplings", "method": {"name": "r²SCAN", "program": "dft", "known_error": "In our tests on 74 crystals, none a known magnet or with a U, 83 quadrupole couplings lay typically 10% from the measured ones, but small ones can be far off, and in four salts with nearly degenerate d orbitals Fe's Mössbauer splittings were mostly 1.6 to 3 times too large."}, "notes": ["The gradients are for atoms at rest. Vzz is the tensor's principal value of largest size. A coupling is the size of eQVzz/h, for the isotope's tabulated quadrupole moment Q (Stone, IAEA, INDC(NDS)-0833, 2021). A site's number counts its element's sites in the structure's order.", "The gradients are those of the magnetic state, whose order, uneven filling of the orbitals or slight distortion can give a site a gradient or an asymmetry that the structure's symmetry forbids. Where it makes a site's atoms differ, the largest is given. An NQR line leaves out the hyperfine field of that order, which would split it.", "The remaining notes are on the crystal's structure and ground state.", "r²SCAN can give a metal moments that are too large, or that the real one lacks, and can choose the wrong order.", "r²SCAN's large moments on Mn made several metals' volumes over 5% too large in our tests."], "caution": "Some of these results are doubtful; see the notes after them.", "values": {"sites": {"Y": {"Vzz_1e21_V_per_m2": -0.82, "asymmetry": 0.69}, "Mn1": {"Vzz_1e21_V_per_m2": 5.89, "asymmetry": 0.28, "Vzz_axis": "at 82° to its shortest bond (to Ge)", "isotope": "55Mn", "quadrupole_coupling_size_MHz": 47.0, "highest_NQR_line_MHz": 13.9}, "Mn2": {"Vzz_1e21_V_per_m2": 2.46, "asymmetry": 0.13, "Vzz_axis": "at 90° to its shortest bond (to Ge)", "isotope": "55Mn", "quadrupole_coupling_size_MHz": 19.6, "highest_NQR_line_MHz": 5.86}, "Ge1": {"Vzz_1e21_V_per_m2": 13.6, "asymmetry": 0.06, "isotope": "73Ge", "quadrupole_coupling_size_MHz": 64.3, "highest_NQR_line_MHz": 10.7}, "Ge2": {"Vzz_1e21_V_per_m2": -2.56, "asymmetry": 0.73, "isotope": "73Ge", "quadrupole_coupling_size_MHz": 12.1, "highest_NQR_line_MHz": 1.93}}}, "structure": {"cell": {"a": 5.821, "b": 15.117, "c": 7.512}, "sites": [["Y", "8f", 0, 0.1116, 0.4114], ["Mn", "4a", 0, 0, 0], ["Mn", "8e", 0.25, 0.2867, 0.25], ["Ge", "8e", 0.25, 0.4526, 0.25], ["Ge", "8f", 0, 0.1895, 0.0427]], "relaxed_in": "r²SCAN", "starting_structure": "a calculated one from the Alexandria database"}, "ground_state": {"method": "r²SCAN", "program": "dft", "energy_above_hull_meV_per_atom": 44, "magnetic_order": "ferrimagnetic"}, "notes_on_the_results": {"notes": ["By Löwdin's projections, Mn1's d orbitals hold 5.60 electrons, and dxy + dx²−y² − (dxz + dyz)/2 − dz² is +0.10, with z along the axis of Vzz; Mn2's d orbitals hold 5.60 electrons, and dxy + dx²−y² − (dxz + dyz)/2 − dz² is +0.07, with z along the axis of Vzz. These counts move charge from anions to cations, so they compare only between sites with like neighbours, and to about 0.03 electron. A positive imbalance makes Vzz more positive, but uneven p orbitals, which aren't counted, often outweigh it.", "At Y, Ge1 and Ge2, a coarser mesh of k-points may change the gradient by up to a quarter, or by 0.04 × 10²¹ V/m² where it is small."]}, "run_times": {"this_property": ["r²SCAN single point with electric field gradients, 2 runs (18 atoms, spin-polarised): 94 s (320 k-points) and 3.3 min (672 k-points) on 16 vCPUs (Intel Xeon).", "r²SCAN single point (18 atoms, 320 k-points, spin-polarised): 2.9 min on 16 vCPUs (Intel Xeon).", "Together these used 2.1 vCPU-hours."]}}